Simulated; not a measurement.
{"formula": "SrAgAu2Al", "space_group": "I-4m2", "property": "electric field gradients and quadrupole couplings", "method": {"name": "r²SCAN", "program": "dft", "known_error": "These runs use's own PAW data, which differ from the ground state's."}, "notes": ["The gradients are for atoms at rest. Vzz is the tensor's principal value of largest size. A coupling is the size of eQVzz/h, for the isotope's tabulated quadrupole moment Q (Stone, IAEA, INDC(NDS)-0833, 2021).", "Spin–orbit coupling is left out, which can move the gradients at and beside Au. In our tests it moved some heavy elements' by next to nothing, and Bi's in Bi₂Se₃ by over half."], "caution": "Some of these results are doubtful; see the notes after them.", "values": {"sites": {"Sr": {"Vzz_1e21_V_per_m2": 3.71, "asymmetry": 0.0, "isotope": "87Sr", "quadrupole_coupling_size_MHz": 27.3, "highest_NQR_line_MHz": 4.56}, "Ag": {"Vzz_1e21_V_per_m2": 1.97, "asymmetry": 0.0}, "Au": {"Vzz_1e21_V_per_m2": -18.9, "asymmetry": 0.45, "Vzz_axis": "along c (towards a neighbouring Au)", "isotope": "197Au", "quadrupole_coupling_size_MHz": 250, "highest_NQR_line_MHz": 129}, "Al": {"Vzz_1e21_V_per_m2": -1.14, "asymmetry": 0.0, "isotope": "27Al", "quadrupole_coupling_size_MHz": 4.03, "highest_NQR_line_MHz": 1.21}}}, "structure": {"cell": {"a": 4.25, "c": 12.307}, "sites": [["Sr", "2a", 0, 0, 0], ["Ag", "2c", 0, 0.5, 0.25], ["Au", "4e", 0, 0, 0.3872], ["Al", "2d", 0, 0.5, 0.75]], "relaxed_in": "r²SCAN", "starting_structure": "a calculated one from the Alexandria database"}, "ground_state": {"method": "r²SCAN", "program": "dft", "energy_above_hull_meV_per_atom": 94, "magnetic_order": "none"}, "notes_on_the_results": {"notes": ["By Löwdin's projections in the DFT code, Au's d orbitals hold 9.68 electrons, and dxy + dx²−y² − (dxz + dyz)/2 − dz² is +0.01, with z along the axis of Vzz. These counts move charge from anions to cations, so they compare only between sites with like neighbours, and to about 0.03 electron. A positive imbalance makes Vzz more positive, but uneven p orbitals, which aren't counted, often outweigh it.", "The gradient at Au is less sure than the known error says. Those of linear gold(I) were 11 to 38% too small, and those of square-planar gold(III) up to 1.9 mm/s off, most of all where the measured one is near zero.", "At Sr, Ag and Al, a coarser mesh of k-points may change the gradient by up to a quarter, or by 0.04 × 10²¹ V/m² where it is small."]}, "run_times": {"this_property": ["r²SCAN single point with electric field gradients (5 atoms, 4,000 k-points): 2.1 min on 4 vCPUs (Intel Xeon).", "r²SCAN single point with electric field gradients on a coarser k-mesh as a check (5 atoms, 1,728 k-points): 44 s on 4 vCPUs (Intel Xeon).", "r²SCAN single point (5 atoms, 800 k-points): 44 s on 4 vCPUs (Intel Xeon).", "Together these used 14 vCPU-minutes."]}}